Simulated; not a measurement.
{"formula": "TiSe2", "space_group": "P-3m1", "property": "relaxed structure and ground state", "method": {"name": "rVV10", "program": "VASP 6.6.1", "in_general": "The crystal is relaxed with density functional theory in VASP, a plane-wave PAW code, using rVV10, a nonlocal van der Waals functional, with spin. DFT starts from a learned potential's guess (PET-MAD or PET-OMat) where that lies near the starting structure, and from the starting structure too where the guess goes far. A few collinear magnetic orders are tried wherever a moment survives, and the relaxation keeps the starting symmetry unless such an order lowers it. All this is at 0 K, for perfectly ordered crystals, without zero-point energy, spin–orbit coupling or a Hubbard U. VASP gives the energies, forces and stresses, and our own optimiser moves the atoms and the cell, with the stress corrected for the finite cutoff."}, "structure": {"cell": {"a": 3.586, "c": 6.075}, "sites": [["Ti", "1a", 0, 0, 0], ["Se", "2d", "1/3", "2/3", 0.2553]], "relaxed_in": "rVV10", "starting_structure": "a measured one from the Crystallography Open Database", "before_relaxation": {"space_group": "P-3m1", "cell": {"a": 3.548, "c": 5.998}, "sites": [["Ti", "1a", 0, 0, 0], ["Se", "2d", "1/3", "2/3", 0.25]]}}, "values": {"volume_Å3_per_atom": 22.55, "density_g_per_cm3": 5.05, "formation_energy_eV_per_atom": -1.076, "band_gap_eV": 0.0, "magnetic_order": "none"}, "measured": ["Measured at an unlisted temperature: a = 3.548 Å and c = 5.998 Å (Angewandte Chemie (German Edition) 60, 68, 1948; COD 1537860). The relaxed volume is 3.5% larger. In the measured cell, the relaxed fractional coordinates put every atom within 0.04 Å of its measured place."], "notes_on_the_results": {"notes": ["Relaxed TiSe₂: space group P-3m1, 3 atoms in the primitive cell, 22.55 Å³ per atom, 5.05 g/cm³", "Neighbours: Ti has 6 Se at 2.59 Å [TiSe₆ octahedron]. Se has 3 Ti at 2.59 Å. The shortest Ti–Ti distance is 3.59 Å.", "The strongest bonds, judged by their lengths, form layers, and the shortest contact between those is Se–Se at 3.62 Å.", "Formation energy: −1.076 eV per atom, from hcp Ti (space group P6_3/mmc) and trigonal Se (space group P3_121).", "Magnetism: no moments. No lower state came from starting with parallel spins.", "Band gap (rVV10): none, so it is a metal. The density of states at the Fermi level, averaged over about 0.1 eV, is 0.31 per eV per atom."]}, "run_times": {"this_calculation": ["VASP, rVV10 single point, 3 runs (3 atoms, light settings): from 19 s (450 k-points) to 40 s (450 k-points, spin-polarised) on 16 vCPUs, summing to 79 s.", "The learned potential PET-OMat, finite-difference Hessian to precondition DFT's relaxation, 2 runs (3 atoms): 12 s each on 4 vCPUs (AMD EPYC).", "VASP, rVV10 relaxation, 2 runs (3 atoms): 1.8 min (1,944 k-points, 3 steps) and 2.4 min (320 k-points, 5 steps) on 16 vCPUs (AMD EPYC).", "VASP, rVV10 single point with band energies (3 atoms, 847 k-points, bands at 895 k-points): 1.8 min on 16 vCPUs (AMD EPYC).", "Together these used 2.0 vCPU-hours."]}}